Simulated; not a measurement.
{"formula": "Sr6YCr(BO3)6", "space_group": "R-3", "property": "magnetic ground state among collinear orders", "method": {"name": "r²SCAN+U (U = 1 eV on Cr)", "program": "dft", "known_error": "On oxides and halides with a U in our tests, it told rightly whether a magnet has a net moment or is an antiferromagnet in 158 of 184, missed measured ordered moments by 0.3 μB on average, and gave an order to 10 of 11 that really have none."}, "notes": ["The moments are spins alone, and a site's is that within a sphere whose radius is about 0.4 of its atom's shortest bond.", "In our tests on oxides, the gap in r²SCAN with a U missed measured ones by 0.5 eV on average, and was about as often too wide as too narrow."], "caution": "Some of these results are doubtful; see the notes after them.", "structure": {"cell": {"a": 12.194, "c": 9.142}, "sites": [["Sr", "18f", 0.0426, 0.4716, 0.3049], ["Y", "3a", 0, 0, 0], ["Cr", "3b", 0, 0, 0.5], ["B", "18f", 0.0571, 0.1924, 0.2414], ["O", "18f", 0.0071, 0.2632, 0.1909], ["O", "18f", 0.0326, 0.8715, 0.1509], ["O", "18f", 0.0432, 0.157, 0.3874]], "relaxed_in": "r²SCAN+U (U = 1 eV on Cr)", "starting_structure": "a calculated one from the Materials Cloud three-dimensional crystals database, as copied in the data set Massive Atomic Diversity"}, "values": {"magnetic_order": "ferromagnetic", "kind_of_order_is_decided_in_this_method": false, "net_moment_μB_per_formula_unit": 3.0, "magnetisation_T": 0.089, "site_moments_μB": {"Cr": 2.45}, "list_of_orders": [{"order": "spins opposed in 2/3 of the Cr–Cr pairs at 7.67 Å", "energy_meV_per_magnetic_atom": 0.0}, {"order": "spins opposed in all of the Cr–Cr pairs at 7.67 Å", "energy_meV_per_magnetic_atom": 0.0}, {"order": "parallel spins", "energy_meV_per_magnetic_atom": 0}, {"order": "spins opposed in 1/3 of the Cr–Cr pairs at 7.67 Å", "energy_meV_per_magnetic_atom": 0.1}]}, "ground_state": {"method": "r²SCAN+U", "program": "dft", "energy_above_hull_meV_per_atom": 0}, "notes_on_the_results": {"notes": ["By their coarse meshes of k-points, the list's energies can be several meV off.", "The magnetic order is undecided, since the lowest states are too close to rank with confidence. One of them has opposed spins and no net moment, and the values are for another. The spins lie 7.7 Å or more apart and hardly couple, so they would be paramagnetic at all but the lowest temperatures.", "This is the lowest state found from five collinear starts. The list's distances and energies, per Cr, are from rougher runs with fewer k-points, on the structure relaxed from parallel spins. With the full k-points, and relaxed only where that promised a gain, the best other state lies within 0.1 meV per Cr of it. In the rougher runs, an opposed order at 0.0 meV per Cr has a gap in r²SCAN+U that is 0.10 eV wider than parallel spins'. The list leaves out the state without moments, which lies at +3486."]}}